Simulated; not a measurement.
{"formula": "RbF", "space_group": "Fm-3m", "property": "relaxed structure and ground state", "method": {"name": "AM05", "program": "VASP 6.6.1", "in_general": "The crystal is relaxed with density functional theory in VASP, a plane-wave PAW code, using AM05, a GGA functional, with spin. DFT starts from a learned potential's guess (PET-MAD or PET-OMat) where that lies near the starting structure, and from the starting structure too where the guess goes far. A few collinear magnetic orders are tried wherever a moment survives, and the relaxation keeps the starting symmetry unless such an order lowers it. All this is at 0 K, for perfectly ordered crystals, without zero-point energy, spin–orbit coupling, a Hubbard U or long-range dispersion forces. VASP gives the energies, forces and stresses, and our own optimiser moves the atoms and the cell, with the stress corrected for the finite cutoff."}, "values": {"volume_Å3_per_atom": 23.03, "density_g_per_cm3": 3.77, "band_gap_eV": 5.69, "least_direct_gap_eV": 5.76, "magnetic_order": "none"}, "structure": {"cell": {"a": 5.69}, "sites": [["Rb", "4a", 0, 0, 0], ["F", "4b", 0.5, 0.5, 0.5]], "relaxed_in": "AM05", "starting_structure": "a measured one from the Crystallography Open Database", "before_relaxation": {"space_group": "Fm-3m", "cell": {"a": 5.64}, "sites": [["Rb", "4a", 0, 0, 0], ["F", "4b", 0.5, 0.5, 0.5]]}}, "measured": ["Measured at an unlisted temperature: a = 5.640 Å (Wyckoff, Crystal Structures, volume 1, 1963; COD 9008708). The relaxed volume is 2.7% larger."], "notes_on_the_results": {"notes": ["Relaxed RbF: space group Fm-3m, 2 atoms in the primitive cell, 23.03 Å³ per atom, 3.77 g/cm³", "Neighbours: Rb has 6 F at 2.84 Å [RbF₆ octahedron]. F has 6 Rb at 2.84 Å.", "Elemental F couldn't be calculated in AM05, so there is no formation energy.", "Magnetism: no moments survive from a start with parallel spins.", "Band gap (AM05): 5.69 eV, indirect, from X to Γ. The least direct gap is 5.76 eV, at Γ."]}, "run_times": {"this_calculation": ["VASP, AM05 single point, 2 runs (2 atoms): 12 s (5×5×5 k-mesh, spin-polarised, light settings) and 18 s (432 k-points) on 16 vCPUs (AMD EPYC).", "The learned potential PET-OMat, finite-difference Hessian to precondition DFT's relaxation (2 atoms): 8 s on 4 vCPUs (AMD EPYC).", "VASP, AM05 relaxation (2 atoms, 5×5×5 k-mesh, 3 steps): 32 s on 16 vCPUs (AMD EPYC).", "VASP, AM05 single point with band energies (2 atoms, 6×6×6 k-mesh, bands at 56 k-points): 22 s on 16 vCPUs (AMD EPYC).", "Together these used 23 vCPU-minutes."]}}